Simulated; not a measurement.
{"title": "Selective deposition: binding and first reactions of GaCl₃ [gallium trichloride] on amorphous Al₂O₃ with 7.2 OH per nm²", "notation": "A star marks what is bound to the surface.", "series": [{"series": "Selective deposition: GaCl₃ [gallium trichloride] on each surface", "what_changes": "the surface"}, {"series": "Selective deposition: each precursor on amorphous Al₂O₃ with 7.2 OH per nm²", "what_changes": "the precursor"}], "method": {"slab": "The slab was cut from a glass that the learned potential PET-MAD-S 1.6 quenched from the melt, and that r²SCAN+rVV10 relaxed to zero stress. Its lower part is held, and carries three split water molecules. That potential placed the water, and annealed the slab, and r²SCAN+rVV10 then chose among several forms. For this record DFT relaxed all but the 52 held atoms of the slab's 111 (Al₃₆H₁₄O₆₁), in a periodic cell of 10.36 by 10.70 Å at 90° (1.11 nm²) that is 30 Å high.", "dft": "Plane-wave PAW DFT, with a cutoff of 540 eV (around which the plane waves fade out), the Γ point alone, Gaussian smearing of 0.01 eV and a dipole correction. Each gas is one molecule in a box, at the same cutoff. Structures were converged on r²SCAN+rVV10's own forces, to 0.03 eV/Å unless a doubt says otherwise, by our optimiser, in which a learned potential only chooses the next point. Each energy is then a single point with a search for lower electronic states, magnetic ones included. The values in HSE06-D3(BJ), optB88-vdW, rev-vdW-DF2 and ωB97M-V are such single points on r²SCAN+rVV10's structures, and not those methods' own minima or saddles.", "search_for_poses": "Poses of the whole molecule were proposed by the learned potential PET-MAD-S 1.6.0 and another learned potential, from 208 starts and by brief heating. DFT relaxed 7 of the lowest. The bound state is the lowest that stayed whole, of those and of the reactions' own starts, and a lower one may exist.", "search_for_reactions": "The sorts of reaction were chosen by rule, from the molecule's groups and the face's sites. Each was searched with the potential PET-MAD (PET-MAD-S 1.6, learned from r²SCAN without spin), with D3(BJ) added, from many docked starts at a few sites of each kind and from the lowest poses, by climbing from half-made bonds and by driving them. A second search with a learned potential proposed further paths. DFT followed the likeliest paths of the likeliest sorts, going by their tops and by how firmly their products are held. A product is its own path's, and a lower one may lie at another site. A saddle has a negative curvature in DFT, and was followed down on both sides. No barrier was searched for between the gas, the bound state and a path's own start, unless its outcome or doubts say so. A lower path, or another reaction altogether, may exist.", "warnings": "The optimiser's points go through the program's interface for dynamics, which can warn of a trajectory's energy whenever the search jumps to an unrelated structure. A real change of electronic state at a given structure shows against its single point, and is then listed as a doubt.", "states": "All of these are r²SCAN+rVV10's, unless a key names another method. An atom's number is its place in the cell, and a bonded neighbour is any atom within about 1.3 times the sum of the covalent radii, which at a saddle can be a mere contact. Energies count from the surface before the step, with any arriving gas far away. An imaginary wavenumber is from DFT's curvature along a direction that the optimiser's model gave, so its size is a lower limit. A slab's gap and edges are those of the whole thin slab at its k-points, surface states and underside included, so they aren't the material's own. Where a molecule has no bound empty level, its LUMO is a state of its box. The dipole is the whole cell's, and is positive where its positive end is on top. Lists of vibrations hold the other atoms still, and so can give a smaller imaginary one. Positions are those of the molecule and the atoms that hold it, with the vacuum along +z."}, "known_errors": ["This method's transition states missed our check against measurements: r²SCAN+rVV10 put 18 of 19, mostly of small molecules on silicon and metals, lower against the gas than experiments do, and was off by 0.38 eV on average (76% of their mean size, or 3.7 decades in a rate at 250 °C), and rev-vdW-DF2 by 0.30 eV (59%). A second check judged r²SCAN+rVV10's mean errors by pass marks that we fixed beforehand. Its measurements are mostly of small molecules, and its desorptions mostly of weakly bound ones, near 200 K. The 55 free-energy barriers to desorption from metals were 22% off, mostly too high, which passes, but is no better than guessing one value for all (rev-vdW-DF2 was 30% off, mostly too low, and misses). Without Au and Ag r²SCAN+rVV10's error is 32%, which would miss. The 31 on bare oxides and graphite were 18% off, which passes (rev-vdW-DF2 was 29% off, and misses). The 20 prefactors of desorption were 1.5 decades off, mostly too high, which only just passes, but is no better than guessing one value for all. The 16 free-energy barriers to a first reaction on metals were 26% off, mostly too low, which misses (rev-vdW-DF2 was 26% off, mostly too low, and misses). The 14 free-energy barriers to a layer's decomposition on metals were 51% off, mostly too high, which misses, and is no better than guessing one value for all (rev-vdW-DF2 was 50% off, and misses). The worst was four times too high, in a perfect layer that left its fragments no free site, and 3 more layers gave no value. The 10 chances that a precursor reacts at a collision were 4.2 decades off, too high in 8, which misses, and is no better than guessing one value for all (rev-vdW-DF2 was 4.0 decades off, too high in 8, and misses). About half of those references are our estimates from the dose that saturates a face, whereas the calculation is for its best site. The 12 chances that H₂ or CH₄ reacts at a collision with a metal were 1.6 decades off, too high in 12, which passes (rev-vdW-DF2 was 1.0 decades off, too high in 10, and passes). The 43 full layers' densities were 27% off, which misses. On metals the outcome was right for 42 of 43 molecules that react on heating, and 18 of 27 that leave whole, which misses. Another 5 of its slowest cases hadn't ended. No rate was checked for a precursor of Mo, Ru or Hf, on a native oxide, or for any precursor on a layer.", "In r²SCAN+rVV10, 39 bound states moved by 0.02 eV on average (1% of the binding), and by 0.2 eV at most. The tops of 34 fastest reactions moved by 0.11 eV (11% of the barrier): four were lower by 0.1 to 0.5 eV, and three were higher, the worst by 0.8 and 1.2 eV. Once a slower reaction's top fell by 0.5 eV, which made it the fastest. Both searches share their potentials and their rules for sites, so they can miss the same path.", "Outside the rates, energies are electronic ones, extrapolated to no smearing, with no zero-point, thermal or entropy terms and no spin–orbit coupling. They hold for this slab and coverage, and the slab's size wasn't varied for this case.", "The face is one ideal slab, without steps, defects or impurities other than any that its description names, and it carries one such molecule in each cell.", "These are calculated steps on ideal slabs, and no forecast of whether or where a film grows, even where the methods agree. A rule that we built on such steps called 22 of 50 published cases of selective deposition rightly (44%), where always saying “no selectivity” gets 25.", "The Al₂O₃ slab isn't in its lowest form. The values here count from the slab as it was prepared, unless they say otherwise."], "doubts": ["This is one patch of 1.1 nm² of one glass, whose sites differ from each other and from other patches'.", "Some of these results are doubtful; see the notes after them."], "binding": {"value": {"quantity": "adsorption energy, which is negative where it binds. With its sign turned it's the barrier to desorption, if none lies in the way of adsorption", "eV": {"r²SCAN+rVV10": -2.25, "HSE06-D3(BJ)": -2.32, "optB88-vdW": -2.04, "rev-vdW-DF2": -1.87, "ωB97M-V": -2.28}, "agreement": "The slab's 5 methods with dispersion agree on the sign, and span 0.45 eV, or 20% of r²SCAN+rVV10's value."}, "relaxed_poses_above_the_lowest_in_r²SCAN+rVV10_eV": "0.00, 0.00, 0.13, 0.14, 0.16, 0.29, 0.83. These are the relaxations' own energies, before any search for a lower magnetic state.", "held_by": "1 bond between its Ga and the face's O and 2 hydrogen bonds between its Cl and the face's H", "shortest_distances_Å": {"its Ga to the face's O": 1.9, "its Cl to the face's H": 2.38}, "its_most_stretched_bond": "Ga–Cl, by 4%", "states": {"the surface alone": {"bonded_neighbours_Å": {"O106": "H107 0.96, Al75 1.71", "H107": "O106 0.96"}, "bader_charges_e": {"O106": -1.44, "H107": 0.57}, "gap_eV": {"r²SCAN+rVV10": 4.59, "HSE06-D3(BJ)": 5.68}, "band_edges_from_the_vacuum_eV": {"r²SCAN+rVV10": {"highest_filled": -6.72, "lowest_empty": -2.14}, "HSE06-D3(BJ)": {"highest_filled": -7.6, "lowest_empty": -1.92}}, "dipole_e_Å": -0.24}, "the free molecule": {"bonded_neighbours_Å": {"Ga112": "Cl113 2.10, Cl114 2.10, Cl115 2.10"}, "bader_charges_e": {"Ga112": 1.61}, "homo_lumo_gap_eV": {"r²SCAN+rVV10": 5.66, "HSE06-D3(BJ)": 6.6}}, "the bound molecule": {"bonded_neighbours_Å": {"O106": "H107 0.96, Al75 1.82, Ga112 1.90", "H107": "O106 0.96", "Ga112": "O106 1.90, Cl115 2.14, Cl113 2.16, Cl114 2.18"}, "bader_charges_e": {"O106": -1.38, "H107": 0.62, "Ga112": 1.74, "sum over the atoms from the gas": -0.12}, "gap_eV": {"r²SCAN+rVV10": 4.38, "HSE06-D3(BJ)": 5.48}, "dipole_e_Å": -0.79}}, "vibrations": {"method": "r²SCAN+rVV10, harmonic, with imaginary wavenumbers written as negative", "moving_atoms": "H2Cl3GaO3", "zero_point_energy_less_the_reactants_eV": 0.08, "wavenumbers_per_cm": [3784, 3028, 1289, 1008, 825, 759, 656, 612, 482, 459, 439, 419, 402, 393, 367, 352, 242, 224, 174, 138, 126, 95, 89, 70, 41, 38, 35]}, "positions_Å": "Al75 -1.23 2.51 15.65; O106 -0.38 2.76 17.25; H107 -0.34 3.70 17.48; Ga112 0.93 1.76 18.19; Cl113 -0.11 0.16 19.20; Cl114 2.15 1.02 16.55; Cl115 1.88 3.23 19.42"}, "reactions": [{"sort": "exchange of its Cl with the face's O–H", "equation": "O–H* + GaCl₃ → O–GaCl₂* + HCl", "reacting_bonds": {"where_the_path's_search_began": "at an OH bonded to two Al, with that group's own hydrogen", "bonds_to_form": ["H101–Cl113", "Ga112–O100"], "bonds_to_break": ["O100–H101"], "bonds_free_to_break_or_stay": ["Ga112–Cl113"]}, "outcome": "One saddle was found on the path. At the path's start a proton had already moved. Driven back in DFT, that met no clear barrier.", "doubts": ["Some of these results are doubtful; see the notes after them."], "values": [{"quantity": "barrier, from the bound molecule to the highest saddle", "eV": {"r²SCAN+rVV10": 1.29, "HSE06-D3(BJ)": 1.33, "optB88-vdW": 1.24, "rev-vdW-DF2": 1.21, "ωB97M-V": 1.37}, "agreement": "The slab's 5 methods with dispersion span 0.16 eV, or 12% of r²SCAN+rVV10's value."}, {"quantity": "energy of the highest saddle, from the reactants apart", "eV": {"r²SCAN+rVV10": -0.97, "HSE06-D3(BJ)": -0.99, "optB88-vdW": -0.8, "rev-vdW-DF2": -0.66, "ωB97M-V": -0.91}, "agreement": "The slab's 5 methods with dispersion agree on the sign, and span 0.33 eV, or 34% of r²SCAN+rVV10's value."}, {"quantity": "reaction energy with all the products on the surface, from the reactants apart", "eV": {"r²SCAN+rVV10": -1.17, "HSE06-D3(BJ)": -1.2, "optB88-vdW": -1.04, "rev-vdW-DF2": -0.91, "ωB97M-V": -1.11}, "agreement": "The slab's 5 methods with dispersion agree on the sign, and span 0.29 eV, or 25% of r²SCAN+rVV10's value."}, {"quantity": "reaction energy with the by-product in the gas, from the reactants apart", "eV": {"r²SCAN+rVV10": -0.78, "HSE06-D3(BJ)": -0.83, "optB88-vdW": -0.64, "rev-vdW-DF2": -0.57, "ωB97M-V": -0.77}, "agreement": "The slab's 5 methods with dispersion agree on the sign, and span 0.26 eV, or 33% of r²SCAN+rVV10's value."}, {"quantity": "desorption energy of the by-product, which includes the surface's relaxation afterwards, with no barrier searched for", "eV": {"r²SCAN+rVV10": 0.39, "HSE06-D3(BJ)": 0.37, "optB88-vdW": 0.41, "rev-vdW-DF2": 0.34, "ωB97M-V": 0.34}, "agreement": "The slab's 5 methods with dispersion agree on the sign, and span 0.07 eV, or 18% of r²SCAN+rVV10's value."}], "notes": ["Where two minima follow each other on the path, the saddle between them wasn't located. They can differ in conformation or in bonding."], "states": [{"state": "the path's start", "is": "a minimum", "energy_eV": -2.03, "lengths_Å": {"H101–Cl113": 2.36, "Ga112–O100": 3.3, "O100–H101": 0.97, "Ga112–Cl113": 2.18}, "bonded_neighbours_Å": {"O100": "H101 0.97, Al84 1.83, Al75 1.88", "H101": "O100 0.97", "Ga112": "O106 1.93, Cl114 2.14, Cl115 2.16, Cl113 2.18", "Cl113": "Ga112 2.18"}, "bader_charges_e": {"O100": -1.52, "H101": 0.63, "Ga112": 1.73, "Cl113": -0.62, "sum over the atoms from the gas": -0.11}, "gap_eV": {"r²SCAN+rVV10": 4.52, "HSE06-D3(BJ)": 5.61}, "dipole_e_Å": -1.09, "other_bonds_since_the_reactants": "O69–H108 and O106–Ga112 formed, and O79–H108 parted"}, {"state": "the saddle", "is": "a saddle", "energy_eV": -0.97, "lengths_Å": {"H101–Cl113": 1.85, "Ga112–O100": 1.97, "O100–H101": 1.03, "Ga112–Cl113": 2.84}, "angles_deg": {"O100–H101–Cl113": 144, "Ga112–Cl113–H101": 52, "H101–O100–Ga112": 90, "Cl113–Ga112–O100": 67}, "imaginary_wavenumber_per_cm": 98, "bonded_neighbours_Å": {"O100": "H101 1.03, Al84 1.92, Al75 2.06, Ga112 1.97", "H101": "O100 1.03", "Ga112": "O100 1.97, O106 2.01, Cl115 2.13, Cl114 2.13", "Cl113": "none"}, "bader_charges_e": {"O100": -1.48, "H101": 0.61, "Ga112": 1.77, "Cl113": -0.73}, "gap_eV": {"r²SCAN+rVV10": 3.98, "HSE06-D3(BJ)": 4.81}, "dipole_e_Å": -1.03, "other_bonds_since_the_reactants": "O69–H108 and O106–Ga112 formed, and O79–H108 parted"}, {"state": "intermediate 1", "is": "a minimum", "energy_eV": -1.07, "lengths_Å": {"H101–Cl113": 1.76, "Ga112–O100": 1.92, "O100–H101": 1.08, "Ga112–Cl113": 3.58}, "other_bonds_since_the_reactants": "O69–H108 and O106–Ga112 formed, and O79–H108 parted"}, {"state": "the path's end", "is": "a minimum", "energy_eV": -1.17, "lengths_Å": {"H101–Cl113": 1.31, "Ga112–O100": 1.87, "O100–H101": 1.85, "Ga112–Cl113": 3.62}, "bonded_neighbours_Å": {"O100": "Al84 1.83, Al75 1.96, Ga112 1.87", "H101": "Cl113 1.31", "Ga112": "O100 1.87, O106 1.93, Cl114 2.13, Cl115 2.13", "Cl113": "H101 1.31"}, "bader_charges_e": {"O100": -1.55, "H101": 0.37, "Ga112": 1.79, "Cl113": -0.4}, "gap_eV": {"r²SCAN+rVV10": 4.3, "HSE06-D3(BJ)": 5.44}, "dipole_e_Å": -0.82, "other_bonds_since_the_reactants": "O69–H108 and O106–Ga112 formed, and O79–H108 parted"}, {"state": "the surface after the step", "is": "a minimum", "lengths_Å": {"Ga112–O100": 1.85}, "bonded_neighbours_Å": {"O100": "Al84 1.81, Al75 1.91, Ga112 1.85", "Ga112": "O100 1.85, O106 1.95, Cl114 2.14, Cl115 2.14"}, "bader_charges_e": {"O100": -1.56, "Ga112": 1.79}, "gap_eV": {"r²SCAN+rVV10": 4.56, "HSE06-D3(BJ)": 5.69}, "band_edges_from_the_vacuum_eV": {"r²SCAN+rVV10": {"highest_filled": -7.49, "lowest_empty": -2.93}, "HSE06-D3(BJ)": {"highest_filled": -8.4, "lowest_empty": -2.72}}, "dipole_e_Å": -0.73, "other_bonds_since_the_reactants": "O69–H108 and O106–Ga112 formed, and O79–H108 parted"}, {"state": "the leaving gas", "is": "a molecule of HCl", "lengths_Å": {"H101–Cl113": 1.28}, "bonded_neighbours_Å": {"H101": "Cl113 1.28", "Cl113": "H101 1.28"}, "bader_charges_e": {"H101": 0.29, "Cl113": -0.29}, "homo_lumo_gap_eV": {"r²SCAN+rVV10": 7.77, "HSE06-D3(BJ)": 8.29}}], "vibrations_at_its_top": {"method": "r²SCAN+rVV10, harmonic, with imaginary wavenumbers written as negative", "moving_atoms": "H3Cl3GaO4", "zero_point_energy_less_the_reactants_eV": 0.04, "wavenumbers_per_cm": [3843, 2932, 2549, 1315, 1186, 915, 893, 842, 724, 646, 575, 526, 513, 491, 455, 447, 428, 395, 378, 355, 312, 269, 186, 180, 145, 129, 109, 97, 84, 53, 46, 36, -87]}, "positions_Å": {"the saddle": "Al75 9.11 2.47 15.61; Al84 8.14 -0.23 15.57; O100 7.47 1.42 16.28; H101 6.44 1.39 16.39; O106 9.47 2.35 17.38; Ga112 7.68 1.91 18.17; Cl113 5.08 0.93 17.57; Cl114 6.98 3.87 18.62; Cl115 8.13 0.36 19.56", "the surface after the step": "Al75 9.11 2.47 15.62; Al84 8.09 -0.05 15.72; O100 7.63 1.55 16.43; O106 9.75 2.56 17.35; Ga112 8.02 2.13 18.14; Cl114 7.08 3.96 18.70; Cl115 8.18 0.55 19.58"}, "notes_on_the_results": {"doubts": ["O100–H101 parted between intermediate 1 and the path's end, where no saddle was located, so the saddles given are those of other parts of the step.", "By the path's start, O69–H108 formed, and O79–H108 parted too. The energies include that."]}}, {"sort": "scission of its Ga–Cl bond", "equation": "GaCl₃ → GaCl₂* + Cl*", "reacting_bonds": {"where_the_path's_search_began": "with the molecule's Ga brought to an O atom bonded to three Al, and its Cl to an Al atom bonded to five O, across the bond between those", "bonds_to_form": ["Ga112–O90", "Cl115–Al89"], "bonds_to_break": ["Ga112–Cl115"], "bonds_free_to_break_or_stay": ["O90–Al89"]}, "outcome": "One saddle was found on the path. At the path's start a proton had already moved. Driven back in DFT, that met no clear barrier.", "doubts": ["Some of these results are doubtful; see the notes after them."], "values": [{"quantity": "barrier, from the bound molecule to the highest saddle", "eV": {"r²SCAN+rVV10": 0.44, "HSE06-D3(BJ)": 0.47, "optB88-vdW": 0.39, "rev-vdW-DF2": 0.4, "ωB97M-V": 0.39}, "agreement": "The slab's 5 methods with dispersion span 0.08 eV, or 18% of r²SCAN+rVV10's value."}, {"quantity": "energy of the highest saddle, from the reactants apart", "eV": {"r²SCAN+rVV10": -1.82, "HSE06-D3(BJ)": -1.85, "optB88-vdW": -1.65, "rev-vdW-DF2": -1.47, "ωB97M-V": -1.89}, "agreement": "The slab's 5 methods with dispersion agree on the sign, and span 0.42 eV, or 23% of r²SCAN+rVV10's value."}, {"quantity": "reaction energy with all the products on the surface, from the reactants apart", "eV": {"r²SCAN+rVV10": -1.9, "HSE06-D3(BJ)": -1.92, "optB88-vdW": -1.71, "rev-vdW-DF2": -1.54, "ωB97M-V": -1.99}, "agreement": "The slab's 5 methods with dispersion agree on the sign, and span 0.45 eV, or 24% of r²SCAN+rVV10's value."}], "states": [{"state": "the saddle", "is": "a saddle", "energy_eV": -1.82, "lengths_Å": {"Ga112–O90": 1.94, "Cl115–Al89": 2.19, "Ga112–Cl115": 3.23, "O90–Al89": 1.94}, "angles_deg": {"Cl115–Ga112–O90": 72, "Al89–O90–Ga112": 107, "Ga112–Cl115–Al89": 67, "O90–Al89–Cl115": 102}, "imaginary_wavenumber_per_cm": 28, "bonded_neighbours_Å": {"Al89": "O71 1.85, O81 1.88, O78 1.93, O90 1.94, Cl115 2.19", "O90": "Al75 1.89, Al89 1.94, Al54 2.24, Ga112 1.94", "Ga112": "O90 1.94, O106 1.96, Cl114 2.14, Cl113 2.16", "Cl115": "Al89 2.19"}, "bader_charges_e": {"Al89": 2.58, "O90": -1.58, "Ga112": 1.78, "Cl115": -0.83, "sum over the atoms from the gas": -0.24}, "gap_eV": {"r²SCAN+rVV10": 4.19, "HSE06-D3(BJ)": 5.04}, "dipole_e_Å": -0.87, "other_bonds_since_the_reactants": "O69–H108 and O106–Ga112 formed, and Al54–O90, O56–Al89 and O79–H108 parted"}, {"state": "the path's end", "is": "a minimum", "energy_eV": -1.9, "lengths_Å": {"Ga112–O90": 1.97, "Cl115–Al89": 2.18, "Ga112–Cl115": 3.66, "O90–Al89": 1.92}, "bonded_neighbours_Å": {"Al89": "O81 1.86, O78 1.91, O90 1.92, O71 1.93, Cl115 2.18", "O90": "Al75 1.91, Al89 1.92, Al54 2.09, Ga112 1.97", "Ga112": "O90 1.97, O106 2.01, O71 2.34, Cl113 2.15, Cl114 2.20", "Cl115": "Al89 2.18"}, "bader_charges_e": {"Al89": 2.58, "O90": -1.6, "Ga112": 1.82, "Cl115": -0.84, "sum over the atoms from the gas": -0.25}, "gap_eV": {"r²SCAN+rVV10": 3.93, "HSE06-D3(BJ)": 4.79}, "dipole_e_Å": -0.8, "other_bonds_since_the_reactants": "O69–H108, O71–Ga112, Al80–Cl114 and O106–Ga112 formed, and O56–Al89 and O79–H108 parted"}], "notes_on_the_results": {"doubts": ["By the path's start, O79–H108 parted too. The energies include that."]}}], "rates": {"about": "Rates are by transition-state theory, from each named method's energies on r²SCAN+rVV10's structures, with a value for each temperature. The spread is the range of the methods' logarithms. rev-vdW-DF2 and optB88-vdW are close kin, so their agreement shows little. Gases are ideal, with their translation, rigid rotation, symmetry number and spin. Calculated vibrations are r²SCAN+rVV10's harmonic ones, of the whole molecule and of the surface's light atoms that it engages. A small imaginary one counts as real, and any under 50 cm⁻¹ is raised to that. Every site is taken to cover 0.2 nm², to match the calculated one, to ignore its neighbours and to trap each molecule that strikes it while it's empty. Desorption follows from that by detailed balance. “At once” marks a constant over kT/h, about 10¹³ s⁻¹, where this theory fails and no spread is given. A reaction's rate is how fast an unreacted site is converted for good, if that were its only reaction. A product can fall back until its by-product leaves, or until a further step uses it up, which is assumed to take a second. Only the time that a site spends unreacted is counted, so a rate can exceed that step's. The rate includes the wait for a molecule, so it can't exceed the collisions, and methods that all reach that limit may still differ on the barrier. Tunnelling, other conformers and a weakly bound molecule's free gliding are left out, so the spread isn't the whole error. These are single steps on an ideal face, and not rates of growth.", "celsius": [150, 250, 350, 450], "gas_pressure_Pa": 10, "log10_collisions_with_a_site_per_second": [4.3, 4.2, 4.2, 4.2], "the_whole_molecule": {"vibrations": "calculated", "entropy_of_adsorption_J_per_mol_K_at_250_C_and_1_bar": -176, "desorption": {"log10_prefactor_per_second_at_250_C": 17.2, "arrhenius_activation_energy_eV_at_250_C": {"r²SCAN+rVV10": 2.1, "rev-vdW-DF2": 1.72, "optB88-vdW": 1.89, "HSE06-D3(BJ)": 2.17, "ωB97M-V": 2.13}, "log10_rate_constant_per_second": {"r²SCAN+rVV10": [-7.8, -3.0, 0.2, 2.5], "rev-vdW-DF2": [-3.3, 0.7, 3.3, 5.2], "optB88-vdW": [-5.3, -1.0, 1.9, 4.0], "HSE06-D3(BJ)": [-8.6, -3.7, -0.3, 2.1], "ωB97M-V": [-8.2, -3.3, 0.0, 2.3], "spread": [5.3, 4.4, 3.6, 3.1]}}, "log10_share_of_sites_taken_if_it_did_not_react": {"r²SCAN+rVV10": [0.0, 0.0, 0.0, 0.0], "rev-vdW-DF2": [0.0, 0.0, -0.1, -1.1], "optB88-vdW": [0.0, 0.0, 0.0, -0.2], "HSE06-D3(BJ)": [0.0, 0.0, 0.0, 0.0], "ωB97M-V": [0.0, 0.0, 0.0, 0.0], "spread": [0.0, 0.0, 0.1, 1.1]}}, "reactions": [{"equation": "O–H* + GaCl₃ → O–GaCl₂* + HCl", "vibrations": "calculated", "over_its_transition_state_from_the_bound_molecule": {"log10_prefactor_per_second_at_250_C": 12.1, "arrhenius_activation_energy_eV_at_250_C": {"r²SCAN+rVV10": 1.23, "rev-vdW-DF2": 1.15, "optB88-vdW": 1.18, "HSE06-D3(BJ)": 1.27, "ωB97M-V": 1.31}, "log10_rate_constant_per_second": {"r²SCAN+rVV10": [-2.5, 0.3, 2.2, 3.6], "rev-vdW-DF2": [-1.6, 1.0, 2.8, 4.1], "optB88-vdW": [-2.0, 0.7, 2.5, 3.8], "HSE06-D3(BJ)": [-3.1, -0.2, 1.8, 3.2], "ωB97M-V": [-3.5, -0.5, 1.5, 2.9], "spread": [1.9, 1.5, 1.3, 1.2]}}, "log10_reverse_rate_constant_per_second": {"r²SCAN+rVV10": [9.2, 9.7, 10.1, 10.3], "rev-vdW-DF2": [8.6, 9.3, 9.7, 10.0], "optB88-vdW": [8.6, 9.2, 9.6, 10.0], "HSE06-D3(BJ)": [8.9, 9.5, 9.9, 10.2], "ωB97M-V": [9.1, 9.6, 10.0, 10.3], "spread": [0.6, 0.5, 0.5, 0.3]}, "desorption_of_its_by_product": {"log10_prefactor_per_second_at_250_C": 15.0, "arrhenius_activation_energy_eV_at_250_C": {"r²SCAN+rVV10": 0.31, "rev-vdW-DF2": 0.26, "optB88-vdW": 0.32, "HSE06-D3(BJ)": 0.29, "ωB97M-V": 0.26}, "log10_rate_constant_per_second": {"r²SCAN+rVV10": [11.3, 12.0, 12.5, 12.8], "rev-vdW-DF2": [11.9, 12.5, 12.9, 13.1], "optB88-vdW": [11.1, 11.8, 12.3, 12.7], "HSE06-D3(BJ)": [11.5, 12.2, 12.6, 12.9], "ωB97M-V": [11.8, 12.4, 12.8, 13.1], "spread": [0.8, 0.7, 0.6, 0.4]}}, "log10_chance_that_a_colliding_molecule_reacts_before_it_leaves": {"r²SCAN+rVV10": [0.0, 0.0, 0.0, 0.0], "rev-vdW-DF2": [0.0, -0.2, -0.6, -1.1], "optB88-vdW": [0.0, 0.0, -0.1, -0.4], "HSE06-D3(BJ)": [0.0, 0.0, 0.0, 0.0], "ωB97M-V": [0.0, 0.0, 0.0, -0.1], "spread": [0.0, 0.2, 0.6, 1.1]}, "log10_rate_per_site_per_second_if_it_were_the_only_reaction": {"r²SCAN+rVV10": [-2.5, 0.3, 2.2, 3.5], "rev-vdW-DF2": [-1.6, 1.0, 2.7, 3.0], "optB88-vdW": [-2.0, 0.7, 2.5, 3.5], "HSE06-D3(BJ)": [-3.1, -0.2, 1.8, 3.2], "ωB97M-V": [-3.5, -0.6, 1.5, 2.9], "spread": [1.9, 1.6, 1.2, 0.6]}}, {"equation": "GaCl₃ → GaCl₂* + Cl*", "note": "By r²SCAN+rVV10 at 150 °C its product mostly falls back, so its rate rests on the assumed further step, and would be higher if that is quicker.", "vibrations": "calculated", "over_its_transition_state_from_the_bound_molecule": {"log10_prefactor_per_second_at_250_C": 11.8, "log10_rate_constant_per_second": {"r²SCAN+rVV10": [6.6, 7.6, 8.2, 8.7], "rev-vdW-DF2": [7.0, 7.9, 8.5, 9.0], "optB88-vdW": [7.1, 8.0, 8.6, 9.1], "HSE06-D3(BJ)": [6.2, 7.3, 8.0, 8.5], "ωB97M-V": [7.1, 8.0, 8.6, 9.1], "spread": [0.9, 0.7, 0.6, 0.6]}}, "log10_rate_per_site_per_second_if_it_were_the_only_reaction": {"r²SCAN+rVV10": [-4.6, -3.8, -3.3, -2.9], "rev-vdW-DF2": [-4.4, -3.6, -3.2, -3.8], "optB88-vdW": [-4.4, -3.6, -3.1, -3.0], "HSE06-D3(BJ)": [-5.2, -4.3, -3.7, -3.2], "ωB97M-V": [-3.9, -3.2, -2.8, -2.5], "spread": [1.3, 1.1, 0.9, 1.3]}}]}, "notes_on_the_results": {"doubts": ["One of the face's protons moved to, or well towards, another atom under the bound molecule. The binding includes that, and no barrier to it was searched for."]}, "run_times": ["placing of the adsorbate's starts, by geometry alone: 3 s on 4 vCPUs (AMD EPYC).", "relaxations with a learned potential, and not DFT, 2 runs (115 atoms): 1 to 37 s each on one shared H100.", "anneals by molecular dynamics, and relaxations with a learned potential, and not DFT, 3 runs (113 to 115 atoms): 30 to 62 s each on one shared H100.", "search for poses with the learned potential PET-MAD-S 1.6.0 and D3 (115 atoms): 1,126 s on 16 vCPUs (Intel Xeon).", "r²SCAN+rVV10 relaxation, with the learned potential PET-MAD choosing the steps, 12 runs (111 to 115 atoms): 35 to 177 s each on 16 vCPUs (AMD EPYC, Intel Xeon).", "r²SCAN+rVV10 single point, with a search for lower electronic states, 13 runs (111 to 115 atoms): 37 to 127 s each on 16 vCPUs (AMD EPYC, Intel Xeon).", "r²SCAN+rVV10 relaxation of a molecule in the DFT code, with the learned potential PET-MAD choosing the steps, 2 runs (2 to 4 atoms): 23 to 26 s each on 8 vCPUs (AMD EPYC).", "r²SCAN+rVV10 single point of a molecule in the DFT code, with a search for lower electronic states, 2 runs (2 to 4 atoms): 21 to 31 s each on 8 vCPUs (AMD EPYC).", "search for the step's paths with the learned potential PET-MAD and D3(BJ), 2 runs (115 atoms): 3,753 to 3,858 s each on 16 vCPUs (Intel Xeon).", "first guesses at the step's saddles with the learned potential PET-MAD and D3(BJ), 2 runs (115 atoms): 467 to 490 s each on 16 vCPUs (AMD EPYC).", "searches for saddles and their ends with a learned potential, and not DFT, 6 runs (115 atoms): 37 to 259 s each on one shared H100.", "turning groups about their bonds, with no energies, 2 runs: 2 to 3 s each on 4 vCPUs (AMD EPYC).", "checks of the proposed structures with the learned potential PET-MAD and D3(BJ), 2 runs (115 atoms): 443 to 795 s each on 8 vCPUs (AMD EPYC).", "r²SCAN+rVV10 search for saddles and their ends in the DFT code, with the learned potential PET-MAD choosing the steps, 2 runs (115 atoms): 560 to 981 s each on 32 vCPUs (AMD EPYC, Intel Xeon).", "rev-vdW-DF2 single point of a molecule in the DFT code, with a search for lower electronic states, 2 runs (2 to 4 atoms): 38 to 44 s each on 8 vCPUs (Intel Xeon).", "optB88-vdW single point of a molecule in the DFT code, with a search for lower electronic states, 2 runs (2 to 4 atoms): 15 to 32 s each on 8 vCPUs (AMD EPYC).", "HSE06-D3(BJ) single point of a molecule in the DFT code, with a search for lower electronic states, 2 runs (2 to 4 atoms): 14 to 47 s each on 8 vCPUs (AMD EPYC, Intel Xeon).", "ωB97M-V single point of a molecule in the DFT code, with a search for lower electronic states, 2 runs (2 to 4 atoms): 68 to 94 s each on 8 vCPUs (AMD EPYC, Intel Xeon).", "rev-vdW-DF2 single point, with a search for lower electronic states, 2 runs (111 to 115 atoms): 30 to 125 s each on 16 vCPUs (AMD EPYC, Intel Xeon).", "optB88-vdW single point, with a search for lower electronic states, 2 runs (111 to 115 atoms): 39 to 41 s each on 16 vCPUs (AMD EPYC).", "HSE06-D3(BJ) single point, with a search for lower electronic states (111 atoms): 14 s on one H200.", "ωB97M-V single point, with a search for lower electronic states (111 atoms): 23 s on one H200.", "rev-vdW-DF2 single points on 3 structures in the DFT code, with a search for lower electronic states (115 atoms): 244 s on 16 vCPUs (Intel Xeon).", "optB88-vdW single points on 3 structures in the DFT code, with a search for lower electronic states (115 atoms): 354 s on 16 vCPUs (Intel Xeon).", "HSE06-D3(BJ) single points on 3 structures in the DFT code, with a search for lower electronic states (115 atoms): 1,081 s on 16 vCPUs (Intel Xeon).", "ωB97M-V single points on 3 structures in the DFT code, with a search for lower electronic states (115 atoms): 957 s on 16 vCPUs (AMD EPYC).", "rev-vdW-DF2 single points on 4 structures in the DFT code, with a search for lower electronic states (115 atoms): 408 s on 16 vCPUs (Intel Xeon).", "optB88-vdW single points on 4 structures in the DFT code, with a search for lower electronic states (115 atoms): 451 s on 16 vCPUs (Intel Xeon).", "HSE06-D3(BJ) single points on 4 structures in the DFT code, with a search for lower electronic states (115 atoms): 1,699 s on 16 vCPUs (Intel Xeon).", "ωB97M-V single points on 4 structures in the DFT code, with a search for lower electronic states (115 atoms): 4,844 s on 16 vCPUs (Intel Xeon).", "r²SCAN+rVV10 force constants by finite differences in the DFT code, 10 runs (111 to 115 atoms): 175 to 1,600 s each on 16 vCPUs (AMD EPYC, Intel Xeon).", "r²SCAN+rVV10 force constants by finite differences in the DFT code, 2 runs (2 to 4 atoms): 46 to 99 s each on 8 vCPUs (AMD EPYC).", "HSE06-D3(BJ) single point, with a search for lower electronic states (115 atoms): 139 s on 16 vCPUs (AMD EPYC).", "ωB97M-V single point, with a search for lower electronic states (115 atoms): 515 s on 16 vCPUs (AMD EPYC).", "r²SCAN+rVV10 search for saddles and their ends in the DFT code, with the learned potential PET-MAD choosing the steps, 2 runs (115 atoms): 651 to 1,119 s each on 16 vCPUs (AMD EPYC, Intel Xeon)."]}